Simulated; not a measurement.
{"formula": "K3OsN3", "space_group": "Cmcm", "property": "relaxed structure and formation energy", "method": {"name": "r²SCAN", "program": "dft", "known_error": "On compounds other than oxides and halides in our tests, it missed measured formation enthalpies by 0.06 eV per atom and volumes by 1.6% on average. Its competing phases and elements may have used any of our builds. Put on one zero, their energies agreed within 0.13 meV per atom in nine of ten, but about one magnetic run in fifty ended in another state."}, "notes": ["A learned potential took the relaxation's first steps, and DFT finished it. No distortion of lower symmetry was looked for, except any that an order of spins or orbitals brings, so the crystal may be unstable against one.", "The values with spin–orbit coupling rest on a further run, with no atom moved. All the others leave it out.", "The hull is built from a list of measured and predicted phases of these elements, in the same method. Most of those were relaxed by a learned potential and then loosely by DFT, which in a few left the potential's cell as it was.", "In our tests the cohesive energies of 22 transition metals missed by 0.4 eV per atom on average, and a compound carries its elements' errors in proportion.", "A label such as K1 counts that element's sites, in the structure's order.", "The formation energy is relative to bcc K, hcp Os and N₂ molecules.", "Our list of phases has no other structure of this formula, so none was compared.", "The gap in r²SCAN is typically 20 to 30% too narrow, by our tests."], "values": {"formation_energy_eV_per_atom": -0.289, "energy_above_hull_meV_per_atom": 0, "cohesive_energy_eV_per_atom": 3.87, "band_gap_eV": 2.49, "gap_is_direct": false, "least_direct_gap_eV": 2.59, "density_g_per_cm3": 3.82, "volume_Å3_per_atom": 21.68, "magnetic_order": "none", "formation_energy_with_spin_orbit_eV_per_atom": -0.288, "band_gap_with_spin_orbit_eV": 2.47, "least_direct_gap_with_spin_orbit_eV": 2.57, "dimensions_of_bonding": 3, "is_polar": false, "nearest_neighbours_Å": {"Os–N": 1.76, "K–N": 2.8}, "neighbours": {"K1": "5 N (1 at 2.81, 2 at 2.90 and 2 at 3.09 Å) [KN₅ square pyramid]", "K2": "5 N at 2.80 to 3.15 Å", "Os": "3 N at 1.76 Å [OsN₃ trigonal plane]", "N1": "1 Os at 1.76 Å and 5 K (2 at 2.80, 1 at 2.81 and 2 at 2.90 Å)", "N2": "1 Os at 1.76 Å and 5 K at 2.84 to 3.15 Å"}, "shortest_distances_of_other_pairs_Å": {"K–Os": 3.46, "K–K": 3.66}, "lowest_mixture_of_other_formulas": [{"formula": "KN2", "space_group": "C2/m", "share_of_atoms": 0.643, "formation_energy_eV_per_atom": -0.21, "structure_is_from": "Alexandria"}, {"formula": "K", "share_of_atoms": 0.214}, {"formula": "Os", "share_of_atoms": 0.143}], "energy_above_that_mixture_meV_per_atom": -154}, "structure": {"cell": {"a": 9.229, "b": 11.442, "c": 5.748}, "sites": [["K", "4c", 0, 0.1068, 0.25], ["K", "8g", 0.1983, 0.3864, 0.25], ["Os", "4c", 0, 0.7071, 0.25], ["N", "4c", 0, 0.8611, 0.25], ["N", "8g", 0.1669, 0.6333, 0.25]], "relaxed_in": "r²SCAN", "before_relaxation": {"source": "a guess, made by putting other elements into another crystal's structure, and relaxing or resizing it with learned potentials", "space_group": "Cmcm", "cell": {"a": 9.285, "b": 11.399, "c": 5.785}, "sites": [["K", "4c", 0, 0.1047, 0.25], ["K", "8g", 0.2011, 0.3863, 0.25], ["Os", "4c", 0, 0.7052, 0.25], ["N", "4c", 0, 0.8607, 0.25], ["N", "8g", 0.167, 0.6313, 0.25]]}}, "notes_on_the_results": {"notes": ["The relaxed crystal is itself among the listed phases, one built by analogy with a form of Ca₃OsN₃.", "No moments survive from a start with parallel spins.", "The band gap is indirect, from the zone-boundary point k = (0, 1, 0) to a point near k = (0.02, 0.96, 0.4). The least direct gap lies at a point near k = (0, 1, 0.27). Here k is in the reciprocal axes of the conventional cell."]}, "run_times": {"relaxation_and_ground_state": ["The learned potential PET-MAD, first guess at the structure, which DFT may not use (14 atoms): 14 s on 4 vCPUs (AMD EPYC).", "r²SCAN single point, 3 runs (14 atoms): from 12 s (24 k-points) to 29 s (128 k-points) on 4 vCPUs (Intel Xeon), summing to 61 s.", "r²SCAN relaxation (14 atoms, 36 k-points, 5 steps): 19 s on 4 vCPUs (Intel Xeon).", "r²SCAN single point with band energies (14 atoms, 36 k-points, bands at 57 k-points): 6 s on 16 vCPUs (AMD EPYC).", "r²SCAN single point with band energies, 2 runs (14 atoms, 36 k-points): 18 s (bands at 28 k-points) and 19 s (bands at 17 k-points) on 4 vCPUs (Intel Xeon).", "r²SCAN+SOC single point with band energies (14 atoms, 24 k-points, bands at 12 k-points): 7 s on 16 vCPUs (AMD EPYC).", "Together these used 12 vCPU-minutes."]}}